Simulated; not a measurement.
{"formula": "MgNiCo3O8", "space_group": "R-3m", "property": "lattice thermal conductivity", "of": {"temperature_K": 300}, "method": {"name": "the phonons' Boltzmann equation with three-phonon, four-phonon and isotope scattering but none by spins, and wave-like tunnelling between branches, on forces from r²SCAN+U", "program": "The DFT code, phono3py 4.13 and FourPhonon 1.3, with our own scripts for the force constants", "known_error": "In our test of r²SCAN near 300 K on 44 crystals that are bonded in three dimensions, it lay typically 13% above single crystals' measured values and 50% above polycrystals', and one in ten was off by a factor of 2. None of those was a metal or a magnet, or held hydrogen."}, "notes": ["The conductivity is a mean over directions, for the perfect lattice as it is at 0 K, whether or not that survives to this temperature.", "The force constants were fitted to the forces in 88 randomly displaced supercells, with Born charges found by perturbation theory with PBEsol+U, on the crystal as relaxed in that, with a U of 3.32 eV on Co and 6.2 eV on Ni.", "The forces are those of the ferrimagnetic state that was calculated, at 0 K. Heat that the spins carry is left out, and so is their scattering of phonons. That scattering would lower the lattice's part, above all where the spins are disordered. In our test at 300 K, MnF₂, MnO and MnTe, and NiO and Fe₂O₃ with a U, came out at 0.7 to 1.4 times their measured conductivities, but Cr₂O₃ at 3.4 times.", "The strongest bonds set the cubic forces' share, which says little of a loosely held atom.", "The carriers' medians are weighted by the heat that each mode carries, and that of the free path needn't be the product of the other two. These medians follow whichever modes still carry the heat, so more scattering can raise them.", "The carriers' speed along a direction is only its part that way, and the figures that name no direction are of the mean.", "Branches are counted from the lowest at each wavevector.", "The phonons' mesh has 729 wavevectors, and a listed mode's share of the heat is that of all its equivalent wavevectors together. The modes nearest Γ also stand for the longer waves that the mesh misses, so their shares, and those of the lowest frequencies, depend on the mesh.", "Tunnelling between branches is in the conductivity, and is left out of the shares of the heat and of the medians.", "The grains' walls are taken to scatter every phonon. The values by axis within one grain include tunnelling.", "The crystal is taken as perfectly ordered, and any mixing of its elements on one kind of site, as in a solid solution, would usually lower the conductivity, and greatly if their masses differ widely.", "An element's sites are numbered in the order in which the structure lists them.", "The heat capacity and the diffusivity too are the vibrations' alone.", "Wavevectors q are in the reciprocal axes of the conventional cell.", "The remaining notes are on the crystal's structure and ground state.", "In our tests on oxides, the gap in r²SCAN with a U missed measured ones by 0.5 eV on average, and was about as often too wide as too narrow.", "r²SCAN+U can choose the wrong magnetic order, or give one to a crystal that really has none."], "caution": "The crystal's structure or ground state is in some doubt; see the notes after the results.", "values": {"conductivity_W_per_m_K": 20, "conductivity_by_axis_W_per_m_K": {"a": 26, "b": 26, "c": 10}, "isotopically_pure_conductivity_W_per_m_K": 21, "conductivity_in_100_nm_grains_W_per_m_K": 12, "conductivity_by_axis_within_one_100_nm_grain_W_per_m_K": {"a": 15, "b": 15, "c": 5.3}, "frequency_below_which_heat_is_carried_in_100_nm_grains_cm-1": {"50%": 119, "90%": 290}, "percent_of_heat_by_the_lowest_three_branches_in_100_nm_grains": 69, "lattice_thermal_diffusivity_mm2_per_s": 7.3, "isochoric_heat_capacity_MJ_per_m3_K": 2.82, "heat_carriers": {"median_free_path_nm": 58, "median_speed_km_per_s": 4.2, "median_lifetime_ps": 13, "percent_of_heat_capacity_that_carries_half_the_heat": 1.2}, "heat_carriers_along_the_best_direction": {"median_speed_km_per_s": 3.5, "median_lifetime_ps": 12, "percent_of_heat_capacity_that_carries_half_the_heat": 0.81}, "heat_carriers_along_the_worst_direction": {"median_speed_km_per_s": 2.5, "median_lifetime_ps": 20, "percent_of_heat_capacity_that_carries_half_the_heat": 0.37}, "frequency_below_which_heat_is_carried_cm-1": {"50%": 93, "90%": 240}, "percent_of_heat_by_frequency_cm-1": {"0 to 50": 19, "50 to 100": 35, "100 to 150": 23, "150 to 200": 8, "200 to 250": 6, "250 to 300": 4, "over 300": 5}, "percent_of_heat_by_branch": {"1": 19, "2": 33, "3": 29, "4": 2, "5": 1, "6": 2, "7 to 39": 14}, "modes_that_carry_the_most_heat": [{"branch": 3, "at": "q = (1/9, 0, 0)", "equivalent_wavevectors": 6, "frequency_cm-1": 58, "speed_km_per_s": 7.6, "lifetime_ps": 54, "percent_of_heat": 6.7}, {"branch": 2, "at": "q = (1/9, 0, 0)", "equivalent_wavevectors": 6, "frequency_cm-1": 35, "speed_km_per_s": 4.6, "lifetime_ps": 100, "percent_of_heat": 4.7}, {"branch": 2, "at": "q = (0, 1/9, 1/3)", "equivalent_wavevectors": 6, "frequency_cm-1": 42, "speed_km_per_s": 4.2, "lifetime_ps": 98, "percent_of_heat": 3.5}, {"branch": 3, "at": "q = (1/9, 0, 1/3)", "equivalent_wavevectors": 6, "frequency_cm-1": 67, "speed_km_per_s": 6.7, "lifetime_ps": 38, "percent_of_heat": 3.4}, {"branch": 1, "at": "q = (0, 1/9, 1/3)", "equivalent_wavevectors": 6, "frequency_cm-1": 41, "speed_km_per_s": 3.8, "lifetime_ps": 83, "percent_of_heat": 2.3}, {"branch": 3, "at": "q = (1/9, 1/9, 1/3)", "equivalent_wavevectors": 12, "frequency_cm-1": 104, "speed_km_per_s": 6.8, "lifetime_ps": 13, "percent_of_heat": 1.9}, {"branch": 1, "at": "q = (1/9, 0, 1/3)", "equivalent_wavevectors": 6, "frequency_cm-1": 41, "speed_km_per_s": 3.8, "lifetime_ps": 64, "percent_of_heat": 1.9}, {"branch": 3, "at": "q = (0, 1/9, 1/3)", "equivalent_wavevectors": 6, "frequency_cm-1": 67, "speed_km_per_s": 6.7, "lifetime_ps": 20, "percent_of_heat": 1.8}], "heat_capacity_weighted_anharmonic_linewidth_percent_of_frequency": 0.93, "cubic_forces_at_classical_thermal_displacements_percent_of_harmonic": 13, "four_phonon_percent_of_heat_carrying_phonons_scattering": 3, "tunnelling_percent_of_conductivity": 2}, "structure": {"cell": {"a": 5.721, "c": 14.295}, "sites": [["Mg", "3a", 0, 0, 0], ["Ni", "3b", 0, 0, 0.5], ["Co", "9e", 0.5, 0, 0], ["O", "6c", 0, 0, 0.2665], ["O", "18h", 0.1535, 0.8465, 0.5978]], "relaxed_in": "r²SCAN+U (U = 2.4 eV on Ni and 2.3 eV on Co)", "starting_structure": "a calculated one from the Materials Project"}, "ground_state": {"method": "r²SCAN+U", "program": "dft", "energy_above_hull_meV_per_atom": 111, "magnetic_order": "ferrimagnetic"}, "notes_on_the_results": {"notes": ["The conductivity would be 3% higher without four-phonon scattering, and unchanged in the relaxation-time approximation.", "Our own correction for the longest sound waves, which phono3py's mesh samples poorly, gives 12% of the conductivity.", "By the fitted force constants, the lowest optical mode at Γ is 173 cm⁻¹, with 58% of its kinetic energy on Ni, 30% on Co and 12% on O; and the lowest mode of the waves that double the cell, at q = (0, 0, 3/2), is 68 cm⁻¹, moving the atoms mostly perpendicular to c, with 58% of its kinetic energy on Co and 36% on O (24% on O2 and 12% on O1). A mode can be low because its atoms are heavy, so these shares needn't show which atom is held most loosely.", "A separate calculation of its harmonic spectrum, by frozen waves, found no imaginary mode at its own wavevectors.", "The remaining notes are on the crystal's structure and ground state.", "Another structure of this formula, one from the Materials Project in space group R3m, lies 31 meV per atom below the crystal."]}, "run_times": {"this_property": ["Drawing of randomly displaced supercells: 2 s on 4 vCPUs (Intel Xeon).", "r²SCAN+U single point, 92 runs (spin-polarised): from 19 s (39 atoms, 12 k-points) to 2.7 min (65 atoms, 12 k-points) on 16 vCPUs, summing to 73 min.", "PBEsol+U single point, 5 runs (13 atoms, spin-polarised): from 11 s (50 k-points, light settings) to 32 s (7×7×7 k-mesh) on 4 vCPUs (Intel Xeon), summing to 88 s.", "PBEsol+U search for the lowest filling of the orbitals, 2 runs (13 atoms, 16 k-points, spin-polarised, light settings): 8 to 66 s each on 4 vCPUs (Intel Xeon).", "PBEsol+U relaxation (13 atoms, 4×4×4 k-mesh, spin-polarised, 6 steps): 34 s on 4 vCPUs (Intel Xeon).", "PBEsol+U single point with band energies (13 atoms, 7×7×7 k-mesh, bands at 64 k-points, spin-polarised): 16 s on 16 vCPUs (AMD EPYC).", "PBEsol+U single point with band energies, 2 runs (13 atoms, 7×7×7 k-mesh, spin-polarised): 33 s (bands at 26 k-points) and 39 s (bands at 53 k-points) on 4 vCPUs (Intel Xeon).", "PBEsol+U DFPT permittivity and Born charges with their ground state (13 atoms, 6×6×6 k-mesh, further k-points of its own for the field's response, spin-polarised): 51 s on 16 vCPUs (AMD EPYC).", "phono3py and FourPhonon, phonon Boltzmann transport with three-phonon scattering and randomly sampled four-phonon processes, after a fit of force constants to given forces (13 atoms, 729 three-phonon q-points): 5.0 min on 16 vCPUs (AMD EPYC).", "Together these used 22 vCPU-hours."]}}